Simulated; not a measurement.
{"formula": "V6WRh", "space_group": "Cmmm", "property": "orbital make-up of the electronic states", "method": {"name": "r²SCAN, with Löwdin's projections of the states", "program": "our DFT code", "known_error": "In our tests on 61 crystals, our DFT code and VASP agreed within 0.05 eV on a centre and 1 point on a share nine times in ten, but another choice of orbitals often changes a share by 10 to 60% of itself, and typically moves a centre by 0.1 eV, or by 0.3 for an early metal's d and 0.7 for a metal's p."}, "notes": ["Our DFT code projects the states on free atoms' orbitals, made orthogonal by Löwdin's method, and our own script averages over energy, so counts and shares are approximate.", "A shell's centre is the mean energy of the middle 80% of its filled states, over all its element's atoms, and its marks are the means around their 10% and 90% points. Its count includes its share of the bonds, so a formally empty shell has one too.", "Energies are from the Fermi level, and states are counted down to −12 eV, or −17 for V 3d and W 5d. A shell may have gaps between its marks, so its centre is a mean and needn't be a level. Weight in a distant band can pull a mark far out, and the centre too.", "Densities of states are of both spins, and are converged to about 5%, except beside narrow peaks and in dips. Those at the Fermi level are averaged over about 0.1 eV, so beside a steep edge they take in its tail.", "The rest of the states lies in shells that aren't named, such as most elements' outer s, or in no orbital, as between the atoms. Most metals' empty p shells aren't projected on, so their neighbours' counts and shares take in part of that weight.", "These states are calculated without spin–orbit coupling, which would split W 5d."], "values": {"filled_shells": {"V 3d": {"electrons_per_atom": 3.9, "centre_eV": -1.53, "lower_mark_eV": -3.7, "upper_mark_eV": -0.3}, "W 5d": {"electrons_per_atom": 5.2, "centre_eV": -2.32, "lower_mark_eV": -4.2, "upper_mark_eV": -0.8}, "Rh 4d": {"electrons_per_atom": 8.2, "centre_eV": -3.72, "lower_mark_eV": -4.6, "upper_mark_eV": -1.9}}, "states_at_the_fermi_level_per_eV_per_atom": 0.79, "mean_states_per_eV_per_atom_in_ranges_from_the_fermi_level": {"−1.5 to 0 eV": 1.44, "−0.3 to 0 eV": 1.28, "0 to 0.3 eV": 0.51, "0 to 1.5 eV": 0.86}, "shares_at_the_fermi_level_percent": {"V 3d": 76, "W 5d": 5, "Rh 4d": 4, "the rest": 15}, "states_at_the_fermi_level_per_eV_per_atom_of_its_element": {"V 3d": 0.8, "W 5d": 0.34, "Rh 4d": 0.23}}, "structure": {"cell": {"a": 6.008, "b": 8.528, "c": 4.226}, "sites": [["V", "4e", 0.25, 0.25, 0], ["V", "4h", 0.2462, 0, 0.5], ["V", "4j", 0, 0.249, 0.5], ["W", "2a", 0, 0, 0], ["Rh", "2b", 0.5, 0, 0]], "relaxed_in": "r²SCAN", "starting_structure": "a calculated one from the Alexandria database"}, "ground_state": {"method": "r²SCAN", "program": "our DFT code", "energy_above_hull_meV_per_atom": 18, "magnetic_order": "none"}, "notes_on_the_results": {"notes": ["Within 1.5 eV of the Fermi level the density of states, per eV and atom and averaged over about 0.1 eV, is highest (1.73) at −0.35 eV. It stays above half of that from −1.93 to −0.03 eV, which reaches beyond those 1.5 eV. Within 1.5 eV of the Fermi level it is lowest (0.43) at +0.25 eV."]}, "run_times": {"this_property": ["Our DFT code, r²SCAN single point with density of states (8 atoms, 441 k-points, 3,136-point k-mesh for the density of states): 18 s on 16 vCPUs (AMD EPYC)."]}}